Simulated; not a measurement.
{"formula": "MgRh4Zn2In", "space_group": "P4/mmm", "property": "plasma frequency and Fermi velocity", "method": {"name": "r²SCAN", "program": "The DFT code and BoltzTraP2 26.3.1", "known_error": "In our tests on 28 metals, its plasma frequencies missed the measured ones by 13% in the median and were mostly too high, most of all in the magnets Fe and FeSn, at 1.7 and 2.6 times the measured."}, "notes": ["BoltzTraP2 interpolated the bands from 2783 irreducible k-points. The sums over the Fermi surface are at 300 K, without spin–orbit coupling. The plasma frequency is Drude's, unscreened. All electrons are taken to have one mean free path λ, which isn't calculated. Correlations that make electrons heavier are left out."], "structure": {"cell": {"a": 4.337, "c": 6.138}, "sites": [["Mg", "1a", 0, 0, 0], ["Rh", "4i", 0, 0.5, 0.2455], ["Zn", "1b", 0, 0, 0.5], ["Zn", "1c", 0.5, 0.5, 0], ["In", "1d", 0.5, 0.5, 0.5]], "relaxed_in": "r²SCAN", "starting_structure": "a calculated one from the Open Quantum Materials Database"}, "values": {"plasma_frequency_eV": 6.16, "rms_fermi_velocity_1e5_m_per_s": 7.26, "resistivity_times_mean_free_path_1e-16_ohm_m2": 9.78, "lowest_plasma_frequency_eV": 6.13, "highest_plasma_frequency_eV": 6.23, "resistivity_times_mean_free_path_along_best_axis_1e-16_ohm_m2": 9.71, "resistivity_times_mean_free_path_along_worst_axis_1e-16_ohm_m2": 9.82}, "ground_state": {"method": "r²SCAN", "program": "dft", "energy_above_hull_meV_per_atom": 35, "magnetic_order": "none"}, "notes_on_the_results": {"notes": ["The plasma frequency is 6.13 eV in the ab plane and 6.23 along c, with a root mean square of 6.16. On their own k-mesh, these sums have 0.40 states per eV and atom at the Fermi level.", "The resistivity times λ is 9.82 × 10⁻¹⁶ Ω m² in the ab plane and 9.71 along c, with a harmonic mean of 9.78."]}, "run_times": {"this_property": ["r²SCAN single point with band energies, 2 runs (8 atoms, 392 k-points): 15 s (bands at 75 k-points) and 16 s (bands at 168 k-points) on 4 vCPUs (AMD EPYC).", "r²SCAN single point with band energies, 8 runs (8 atoms, 392 k-points): from 9 s (bands at 432 k-points) to 22 s (bands at 1,391 k-points) on 16 vCPUs, summing to 1.9 min.", "BoltzTraP2, band interpolation and Boltzmann transport, 5 runs (8 atoms, 9 bands): from 12 s (168 irreducible k-points) to 77 s (2,783 irreducible k-points) on 4 vCPUs (AMD EPYC), summing to 2.3 min.", "Together these used 41 vCPU-minutes."]}}